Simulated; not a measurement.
{"formula": "La2AgSi", "space_group": "P2_1/m", "property": "Bader charges", "method": {"name": "r²SCAN, with Bader's analysis of the density", "program": "our DFT code", "known_error": "In our tests on over 100 crystals, our DFT code's and VASP's mean charges of an element differed by 0.01 e in the median, and by about 0.3 e at most, in perchlorates, where our DFT code's match a calculation with all the electrons."}, "notes": ["Sites are numbered by element in the order of the structure's list, and are given only where an element's atoms differ by 0.05 e or more.", "A Bader charge is not an oxidation state: in a salt it's usually smaller, and in an alloy it also counts how the atoms share the space.", "Our own script averages the atoms' charges, and gives any maximum of the density on a bond between two like atoms of a non-metal or metalloid to those atoms.", "Electrons between the atoms, as in an electride, count as an atom's unless the density has a maximum there.", "The remaining notes are on the crystal's structure and ground state.", "r²SCAN can give a metal moments that are too large, or that the real one lacks, and can choose the wrong order."], "caution": "The crystal's structure or ground state is in some doubt; see the notes after the results.", "values": {"mean_charges_e": {"La": 1.31, "Ag": -1.06, "Si": -1.55}, "charges_of_unlike_sites_e": {"La1": 1.28, "La2": 1.34}, "mean_basin_volumes_Å3": {"La": 26.1, "Ag": 28.2, "Si": 30.9}}, "structure": {"cell": {"a": 6.343, "b": 4.465, "c": 8.543, "beta": 113.06}, "sites": [["La", "2e", 0.2136, 0.25, 0.4357], ["La", "2e", 0.7194, 0.25, 0.9192], ["Ag", "2e", 0.6535, 0.25, 0.2748], ["Si", "2e", 0.1314, 0.25, 0.7916]], "relaxed_in": "r²SCAN", "starting_structure": "a calculated one from the Alexandria database"}, "ground_state": {"method": "r²SCAN", "program": "our DFT code", "energy_above_hull_meV_per_atom": 53, "magnetic_order": "ferromagnetic", "kind_of_order_is_decided_in_this_method": false}, "notes_on_the_results": {"notes": ["The remaining notes are on the crystal's structure and ground state.", "The magnetic order is undecided, since the lowest states are too close to rank with confidence."]}, "run_times": {"this_property": ["Our DFT code, r²SCAN single point with Bader charges (8 atoms, 420 k-points, spin-polarised): 75 s on 16 vCPUs (Intel Xeon)."]}}